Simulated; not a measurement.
{"fragment": "CH2", "formula": "CH2", "covered_by": "PF3*, 3 in the cell, or 2.9 a nm²", "face": "Ru(0001)", "about": "Part of a network of reactions for the thermal atomic layer deposition of Ru on itself. The slab was cut from the crystal at rev-vdW-DF2's lattice (a = 2.711, c = 4.276 Å), and is 6.4 Å thick, with its lowest 50% of atoms held. In rev-vdW-DF2's tests of this slab with Cl, CO and an adatom, a finer k-mesh than the energies' moved an energy of adsorption by up to 0.01 eV (0.5%), a wider cell (where the site was the same) by 0.01 eV (0.6%), and more held layers by 0.07 eV (3.3%), where the percentages are of those energies' mean size.", "method": "Plane-wave PAW DFT in our DFT code. rev-vdW-DF2 made the structures and vibrations, from starts that learned potentials proposed, and r²SCAN+rVV10, optB88-vdW and RPBE are single points on those structures. optB88-vdW is close kin to rev-vdW-DF2, so their agreement shows little. RPBE has no dispersion, so it binds large fragments too weakly, to the slab and to each other. A star marks what is adsorbed. Energies are electronic, with no zero-point energy unless they say so. PET-MAD ran with D3 dispersion. The slab is Ru64, with its lowest 32 atoms held, in a cell of 1.02 nm² by 22.5 Å, with a dipole correction. Its k-mesh is 2×2 shifted for structures and 3×3 shifted for energies, which are extrapolated from a Gaussian smearing of 0.2 eV. Each energy had a search for lower electronic states. rev-vdW-DF2's also tested for a magnet, and the other methods have spin only where it found one. In a bond or a structure the slab's atoms are marked (s) and the layer's (l), and z is from the slab's highest atom under the layer alone. Atoms count as bonded within 1.22 times the sum of their covalent radii plus 0.1 Å, and hollows of different stacking aren't told apart. Wavenumbers are with the slab held still, so by the reduced mass the stretch of a bond to one of its atoms is too low, by up to about half where that atom is much the lighter. The layer is held still too, so the stretch of a heavy atom's bond to one of its light atoms can be several times too low. The layer's copies are spectators, and whatever the equation names is added to them. Every structure has that same count, which stay whole on the slab but are arranged anew, and its energy is taken against the layer alone, as its own search arranged it, which needn't be the lowest way. What is added can squeeze the spectators into the rest of a small cell, which can cost more than on a wide face at this coverage. Only a metal atom that is added, bare or in a complex, may bond to spectators, and not if one of its ligands is their like. Any other bond to one counts as another species, and so as another step. Whether such a layer would form, or last at a process's temperature, isn't tested here.", "the_layer_alone_in_rev-vdW-DF2": {"copies_by_their_bonds": {"P to 1 Ru": 3}}, "known_errors": ["Against 9 binding energies of H, O and small molecules on Ru, Rh and Ir, derived from measurements, the mean absolute error was 0.33 eV (29% of the mean size) in rev-vdW-DF2, 0.49 (43%) in r²SCAN+rVV10, 0.33 (29%) in optB88-vdW and 0.29 (25%) in RPBE. In rev-vdW-DF2, all of them were too strong. RPBE's error is mostly that of NH₃ and two alkanes, which it binds too weakly or not at all. In rev-vdW-DF2, 7 differences between them of over 0.2 eV (0.61 on average) were 25% off, and 100% had the right sign. So rev-vdW-DF2 missed our pass mark (0.2 eV and 25%, with differences under 50% off and 85% right in sign). Trends between faces are barely tested. No measured case had a halogen, a precursor or a large ligand, or was on Mo or a compound.", "That check is of clean faces. Among spectators only two values were checked, water's binding among O on Ru and CO's barrier to burning among O on Rh (with 0.44 of a layer, against the measured 0.5), and the mean absolute error was 0.18 eV (20% of the mean size) in rev-vdW-DF2, 0.33 (37%) in r²SCAN+rVV10, 0.18 (21%) in optB88-vdW and 0.27 (30%) in RPBE. These are too few for a pass.", "A lower arrangement may exist. A fragment that is no step's reactant has seldom had such a start.", "Of 161 random states and tops on covered faces, a search twice as long from another seed found one lower by over 0.1 eV for 29 (18%), by 1.12 eV at most, and only a higher one for 25. It found one for 1 of the 2 that had none.", "In 14 random cases with no spin in the narrower cells, VASP's r²SCAN+rVV10 gave the saddles' heights over their two ends within 0.008 eV of this program's on average (1.0% of their mean size), and 0.04 eV at worst."], "search": "The learned potential PET-MAD relaxed 72 starts, and then 32 changes to the lowest. Some were set aside, as it broke up (1 start). Another learned potential relaxed the lowest again. DFT relaxed 5 of the proposed structures.", "reaction": "CH4(g) → CH2* + H2(g)", "its_energy_eV": {"covered": {"rev-vdW-DF2": 0.44, "r²SCAN+rVV10": 0.42, "optB88-vdW": 0.53, "RPBE": 1.05, "range": "0.63 eV, 103% of their mean size (0.11 eV without RPBE)", "signs": "agree"}, "clean": {"rev-vdW-DF2": 0.4, "r²SCAN+rVV10": 0.37, "optB88-vdW": 0.51, "RPBE": 0.94}}, "rise_from_the_clean_face_eV": {"rev-vdW-DF2": 0.04, "r²SCAN+rVV10": 0.05, "optB88-vdW": 0.03, "RPBE": 0.11, "range": "0.08 eV, of values near zero (0.02 eV without RPBE)", "signs": "too near zero to tell"}, "in_rev-vdW-DF2": {"bonded": "C to 3 Ru; H to 1 Ru", "bonded_on_the_clean_face": "C to 3 Ru; H to 1 Ru", "bonds_to_the_slab_Å": {"C1–Ru(s)": [2.06, 2.07, 2.15], "H3–Ru(s)": [1.82]}, "own_bonds_Å": {"C1–H2": 1.1, "C1–H3": 1.21}, "bader_charge_e": -0.41, "bader_charges_e": {"C1": -0.52, "H2": 0.11, "H3": -0.01}, "work_function_eV": {"the_layer_alone": 5.68, "with_it": 5.52}, "wavenumbers_cm-1": "318 364 412 503 644 680 1501 1955 2960", "to_the_nearest_spectators_Å": ["H2–F(l) 2.56", "H3–P(l) 3.25", "C1–F(l) 4.54"], "structure_Å": "C1 0.00 0.00 1.29; H2 0.43 0.21 2.29; H3 -1.03 -0.52 1.66; Ru(s) -1.43 -0.83 -0.09; Ru(s) 1.31 -0.88 -0.05; Ru(s) -0.08 1.58 -0.03; F(l) 2.85 -0.19 3.04; P(l) -2.75 -3.22 2.19; F(l) -3.17 2.79 2.96"}, "run_times": ["a search for a fragment's layers with the learned potential PET-MAD (96 atoms): 1,696 s on 16 vCPUs (AMD EPYC).", "anneals by molecular dynamics, and relaxations with a learned potential, and not DFT (76 atoms): 89 s on one shared H100.", "relaxations with a learned potential, and not DFT, 2 runs (76 to 79 atoms): 1 to 2 s each on one shared H100.", "rev-vdW-DF2 relaxation of a slab in our DFT code, 9 runs (76 to 79 atoms): 71 to 238 s each on 16 vCPUs (AMD EPYC, Intel Xeon).", "rev-vdW-DF2 single point on a slab in our DFT code, with a search for lower electronic states, 3 runs (76 to 79 atoms): 54 to 373 s each on 16 vCPUs (AMD EPYC, Intel Xeon).", "a search for a fragment's poses with the learned potential PET-MAD (67 atoms): 78 s on 16 vCPUs (AMD EPYC).", "a search for a fragment's poses among spectators with the learned potential PET-MAD (79 atoms): 494 s on 16 vCPUs (Intel Xeon).", "r²SCAN+rVV10 single point on a slab in our DFT code, with a search for lower electronic states, 2 runs (76 to 79 atoms): 126 to 127 s each on 16 vCPUs (AMD EPYC).", "optB88-vdW single point on a slab in our DFT code, with a search for lower electronic states, 2 runs (76 to 79 atoms): 47 to 171 s each on 16 vCPUs (AMD EPYC, Intel Xeon).", "RPBE single point on a slab in our DFT code, with a search for lower electronic states, 2 runs (76 to 79 atoms): 32 to 65 s each on 16 vCPUs (AMD EPYC).", "rev-vdW-DF2 force constants of an adsorbate by finite differences in our DFT code (79 atoms): 344 s on 16 vCPUs (AMD EPYC)."]}